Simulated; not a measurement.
{"formula": "Na3NiRh3O8", "space_group": "R-3m", "property": "magnetocrystalline anisotropy and orbital moments", "method": {"name": "r²SCAN with spin–orbit coupling, by second variation with a local stand-in for r²SCAN's exchange–correlation kernel in the spins' response", "program": "dft", "known_error": "On 20 ferromagnetic metals in our tests, given their measured structures and orders, it had the measured easy direction for 15 and the anisotropy constant within a factor of two for 10, but another order can reverse its sign."}, "notes": ["The finest k-mesh has 1,728 points, with 100 empty bands and a smearing of 0.1 eV.", "An element's sites are numbered as they come in the structure.", "The remaining notes are on the crystal's structure and ground state.", "r²SCAN+U can choose the wrong magnetic order, or give one to a crystal that really has none."], "caution": "The crystal's structure or ground state is in some doubt; see the notes after the results.", "values": {"anisotropy_constant_MJ_per_m3": null}, "structure": {"cell": {"a": 6.086, "c": 15.707}, "sites": [["Na", "9d", 0.5, 0, 0.5], ["Ni", "3a", 0, 0, 0], ["Rh", "9e", 0.5, 0, 0], ["O", "6c", 0, 0, 0.2654], ["O", "18h", 0.1646, 0.8354, 0.6027]], "relaxed_in": "r²SCAN+U (U = 2.4 eV on Ni)", "starting_structure": "a calculated one from the Alexandria database"}, "ground_state": {"method": "r²SCAN+U", "program": "dft", "energy_above_hull_meV_per_atom": 25, "magnetic_order": "ferrimagnetic"}, "notes_on_the_results": {"notes": ["None of the figures below is given as a value, since it is an oxide or a halide that comes out as a metal, which is often false and then spoils the anisotropy.", "Spin–orbit coupling is added to the collinear state by second variation. In r²SCAN the spin moments within atomic spheres are Ni 1.29, Rh −0.27, O2 −0.06 μB. This calculation leaves out the U, so its moments and gap differ from the ground state's.", "The easy axis comes out as c. Spins at right angles to it, along a, cost 0.110 meV per magnetic atom more, so K = 0.105 MJ/m³, to within about 0.032 from the k-points and their smearing.", "Orbital moments within atomic spheres, in second variation, with the spins along c and then along a, and positive where parallel to the atom's spin: Ni 0.066 and 0.064; Rh 0.020 and 0.037; O2 0.004 and 0.006 μB.", "The remaining notes are on the crystal's structure and ground state.", "The ground state's Fermi level lies about 0.4 eV below a gap of about 1.3 eV, with 2 holes between them for every 15 atoms.", "The crystal comes out as a metal with its U, which suits insulators: a U favours moments, and an order of charges or orbitals that would open a gap can be missed.", "The ground state leaves out spin–orbit coupling, which is strong on Rh, and can change or remove the moments, and with them the order and any gap."]}, "run_times": {"this_property": ["r²SCAN single point with force-theorem magnetic anisotropy, 2 runs (15 atoms, 6×6×6 k-mesh, spin-polarised): 48 s and 1.7 min (12×12×12 k-mesh for the non-self-consistent bands) on 16 vCPUs (Intel Xeon).", "pymatgen, Ewald sums of magnetic dipoles: 1 s on 4 vCPUs (Intel Xeon).", "Together these used 41 vCPU-minutes."]}}